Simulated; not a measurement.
{"formula": "Er2NiSn6", "space_group": "Cmmm", "property": "plasma frequency and Fermi velocity", "method": {"name": "r²SCAN", "program": "Our DFT code and BoltzTraP2 26.3.1", "known_error": "In our tests on 28 metals, its plasma frequencies missed the measured ones by 13% in the median and were mostly too high, most of all in the magnets Fe and FeSn, at 1.7 and 2.6 times the measured."}, "notes": ["BoltzTraP2 interpolated the bands from 440 irreducible k-points. The sums over the Fermi surface are at 300 K, without spin–orbit coupling. The plasma frequency is Drude's, unscreened. All electrons are taken to have one mean free path λ, which isn't calculated. Correlations that make electrons heavier are left out.", "The remaining notes are on the crystal's structure and ground state.", "Er is calculated as trivalent, with its 4f electrons held in the core, so their moment and levels are left out. Its PAW file is pslibrary's, regenerated with an added f projector that was set by agreement with VASP.", "The ground state's values with spin–orbit coupling are our DFT code's without it, plus the changes that VASP finds in r²SCAN, since our DFT code can't add it with our PAW files that hold 4f electrons in the core."], "values": {"plasma_frequency_eV": 4.56, "rms_fermi_velocity_1e5_m_per_s": 7.92, "resistivity_times_mean_free_path_1e-16_ohm_m2": 19.8, "lowest_plasma_frequency_eV": 2.66, "highest_plasma_frequency_eV": 5.53, "resistivity_times_mean_free_path_along_best_axis_1e-16_ohm_m2": 13.6, "resistivity_times_mean_free_path_along_worst_axis_1e-16_ohm_m2": 49.6}, "structure": {"cell": {"a": 4.311, "b": 22.658, "c": 4.369}, "sites": [["Er", "4i", 0, 0.1761, 0], ["Ni", "2c", 0.5, 0, 0.5], ["Sn", "4i", 0, 0.4312, 0], ["Sn", "4j", 0, 0.0696, 0.5], ["Sn", "4j", 0, 0.294, 0.5]], "relaxed_in": "r²SCAN", "starting_structure": "a calculated one from the Materials Project"}, "ground_state": {"method": "r²SCAN", "program": "our DFT code", "energy_above_hull_meV_per_atom": 0, "magnetic_order_without_4f_moments": "none"}, "notes_on_the_results": {"notes": ["The plasma frequency is 5.53 eV along a, 4.97 along c and 2.66 along b, with a root mean square of 4.56. On their own k-mesh, these sums have 0.30 states per eV and atom at the Fermi level.", "The resistivity times λ is 13.6 × 10⁻¹⁶ Ω m² along a, 17.3 along c and 49.6 along b, with a harmonic mean of 19.8."]}, "run_times": {"this_property": ["Our DFT code, r²SCAN single point with band energies, 5 runs (9 atoms, 243 k-points): from 12 s (bands at 85 k-points) to 19 s (bands at 440 k-points) on 16 vCPUs (AMD EPYC), summing to 80 s.", "BoltzTraP2, band interpolation and Boltzmann transport, 3 runs (9 atoms, 5 bands): from 5 s (85 irreducible k-points) to 6 s (440 irreducible k-points) on 4 vCPUs (AMD EPYC), summing to 17 s.", "Together these used 22 vCPU-minutes."]}}